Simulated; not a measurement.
{"formula": "Mg3RhIr2In3", "space_group": "P-62m", "property": "Mössbauer parameters", "of": {"nucleus": "193Ir"}, "method": {"name": "r²SCAN", "program": "dft", "known_error": "These runs use's own PAW data, which differ from the ground state's."}, "notes": ["Spin–orbit coupling is left out, which can move the gradients at and beside Ir and In. In our tests it moved some heavy elements' by next to nothing, and Bi's in Bi₂Se₃ by over half."], "structure": {"cell": {"a": 7.661, "c": 3.139}, "sites": [["Mg", "3f", 0.3855, 0, 0], ["Rh", "1a", 0, 0, 0], ["Ir", "2d", "1/3", "2/3", 0.5], ["In", "3g", 0.7122, 0, 0.5]], "relaxed_in": "r²SCAN", "starting_structure": "a calculated one from the Alexandria database"}, "values": {"sites": {"Ir": {"isomer_shift_mm_per_s": -0.2, "quadrupole_splitting_mm_per_s": -0.16, "Vzz_1e21_V_per_m2": -1.02, "asymmetry": 0, "Vzz_axis": "along c"}}}, "ground_state": {"method": "r²SCAN", "program": "dft", "energy_above_hull_meV_per_atom": 81, "magnetic_order": "none"}, "notes_on_the_results": {"notes": ["The parameters are for atoms at rest. Velocities are for the γ ray of 73 keV. The splitting has the sign of eQVzz, for the ground level's tabulated quadrupole moment Q of +751 mb (Stone, IAEA, INDC(NDS)-0833, 2021).", "At Ir, a coarser mesh of k-points changes the quadrupole splitting by 0.01 mm/s.", "By Löwdin's projections in the DFT code, Ir's d orbitals hold 8.48 electrons, and dxy + dx²−y² − (dxz + dyz)/2 − dz² is +0.03, with z along the axis of Vzz. These counts move charge from anions to cations, so they compare only between sites with like neighbours, and to about 0.03 electron. A positive imbalance makes Vzz more positive, but uneven p orbitals, which aren't counted, often outweigh it.", "The isomer shift is against Ir metal, from the density at the nucleus by a straight line that is fitted to the measured shifts of 7 sites. So few sites make the known error itself unsure, and five of them are complex ions, which we calculated in salts of our own choice."]}, "run_times": {"this_property": ["r²SCAN single point with electric field gradients (9 atoms, 3,146 k-points): 2.4 min on 4 vCPUs (Intel Xeon).", "r²SCAN single point with electric field gradients on a coarser k-mesh as a check (9 atoms, 1,620 k-points): 32 s on 4 vCPUs (Intel Xeon).", "r²SCAN single point (9 atoms, 784 k-points): 33 s on 4 vCPUs (AMD EPYC).", "Together these used 14 vCPU-minutes."]}}